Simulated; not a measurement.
{"series": "on several surfaces: SiH₂I₂ dissociates at its bond to I", "what_changes": "the surface", "about": "These values are gathered from the members' own records, and the series may have further members that aren't given here. A pair of members is compared in the methods that have both. The methods disagree on it if two put it in opposite orders, each by more than any stated margin, and it's otherwise too close to tell if one is within that margin. Signs are counted likewise. A percentage is null where the mean size is within the margin. Agreement between methods doesn't show that they're right.", "quantities": [{"quantity": "the adsorption energy, in eV", "methods_and_checks": ["Plane-wave PAW DFT on slabs in VASP 6.6.1, with no zero-point terms. A learned potential proposed the structures, r²SCAN+rVV10 converged them, and any other method is a single point on those. This sort of step missed our check against measurements. Against 2 measured activation energies of water's and methanol's sticking on Si(001), with zero-point terms added, r²SCAN+rVV10 was off by 0.45 eV on average (123% of their mean size), and too low in each. On the same structures the error was 0.27 eV (74%) in HSE06-D3(BJ), 0.33 eV (92%) in rev-vdW-DF2, 0.15 eV (40%) in RPBE. An apparent activation energy of sticking is only a rough measure of the saddle's energy from the gas. No precursor was checked. These checks, and any counts of repeated searches, are from calculations in our DFT code, another code. On our DFT code's structures for 81 cases, VASP's barriers and energies differed from that code's by a mean 0.016 eV in r²SCAN+rVV10 (1.4% of their mean size), by 0.009 eV or less in HSE06-D3(BJ) and RPBE (under 1%), and by 0.031 eV in rev-vdW-DF2 (3%). In the 38 quickest of 64 cases that were repeated whole, r²SCAN+rVV10's values differed by a median 0.013 eV (1%). But three of those searches ended with another path or site, and had values up to fourfold, or 1.5 eV, apart. RPBE has no dispersion term, so can put a state that dispersion binds, as it does a large adsorbed molecule, far too high. The methods' agreement is therefore also counted without it."], "members": [{"member": "bare Si(100), with buckled dimers (p(2×2))", "r²SCAN+rVV10": -0.83, "HSE06-D3(BJ)": -1.12, "rev-vdW-DF2": -0.88, "RPBE": 0.02}, {"member": "bare α-Al₂O₃(0001)", "note": "Its own record lists a doubt.", "r²SCAN+rVV10": -1.41, "HSE06-D3(BJ)": -1.65, "rev-vdW-DF2": -1.34, "RPBE": -0.2}], "agreement": {"margin": 0.03, "all methods but RPBE": {"on_each_member's_sign": {"agree": 2, "disagree": 0}, "on_each_pair's_order": {"agree": 1, "disagree": 0}}, "all methods": {"on_each_member's_sign": {"agree": 1, "disagree": 0, "too_close_to_tell": 1}, "on_each_pair's_order": {"agree": 1, "disagree": 0}}, "HSE06-D3(BJ) against r²SCAN+rVV10": {"on_each_member's_sign": {"agree": 2, "disagree": 0}, "on_each_pair's_order": {"agree": 1, "disagree": 0}, "mean_difference": -0.265, "mean_absolute_difference_as_percent_of_the_mean_size": 23.7, "mean_absolute_difference_in_changes_between_members_as_percent_of_their_mean_size": 8.6}, "rev-vdW-DF2 against r²SCAN+rVV10": {"on_each_member's_sign": {"agree": 2, "disagree": 0}, "on_each_pair's_order": {"agree": 1, "disagree": 0}, "mean_difference": 0.01, "mean_absolute_difference_as_percent_of_the_mean_size": 5.4, "mean_absolute_difference_in_changes_between_members_as_percent_of_their_mean_size": 20.7}, "RPBE against r²SCAN+rVV10": {"on_each_member's_sign": {"agree": 1, "disagree": 0, "too_close_to_tell": 1}, "on_each_pair's_order": {"agree": 1, "disagree": 0}, "mean_difference": 1.03, "mean_absolute_difference_as_percent_of_the_mean_size": 92.0, "mean_absolute_difference_in_changes_between_members_as_percent_of_their_mean_size": 62.1}}}, {"quantity": "the reaction energy, in eV", "methods_and_checks": ["Plane-wave PAW DFT on slabs in VASP 6.6.1, with no zero-point terms. A learned potential proposed the structures, r²SCAN+rVV10 converged them, and any other method is a single point on those. This sort of step missed our check against measurements. Against 2 measured activation energies of water's and methanol's sticking on Si(001), with zero-point terms added, r²SCAN+rVV10 was off by 0.45 eV on average (123% of their mean size), and too low in each. On the same structures the error was 0.27 eV (74%) in HSE06-D3(BJ), 0.33 eV (92%) in rev-vdW-DF2, 0.15 eV (40%) in RPBE. An apparent activation energy of sticking is only a rough measure of the saddle's energy from the gas. No precursor was checked. These checks, and any counts of repeated searches, are from calculations in our DFT code, another code. On our DFT code's structures for 81 cases, VASP's barriers and energies differed from that code's by a mean 0.016 eV in r²SCAN+rVV10 (1.4% of their mean size), by 0.009 eV or less in HSE06-D3(BJ) and RPBE (under 1%), and by 0.031 eV in rev-vdW-DF2 (3%). In the 38 quickest of 64 cases that were repeated whole, r²SCAN+rVV10's values differed by a median 0.013 eV (1%). But three of those searches ended with another path or site, and had values up to fourfold, or 1.5 eV, apart. RPBE has no dispersion term, so can put a state that dispersion binds, as it does a large adsorbed molecule, far too high. The methods' agreement is therefore also counted without it."], "members": [{"member": "bare Si(100), with buckled dimers (p(2×2))", "r²SCAN+rVV10": -3.03, "HSE06-D3(BJ)": -3.34, "rev-vdW-DF2": -2.93, "RPBE": -1.89}, {"member": "bare α-Al₂O₃(0001)", "note": "Its own record lists a doubt.", "r²SCAN+rVV10": -2.54, "HSE06-D3(BJ)": -2.88, "rev-vdW-DF2": -2.35, "RPBE": -1.21}], "agreement": {"margin": 0.03, "all methods but RPBE": {"on_each_member's_sign": {"agree": 2, "disagree": 0}, "on_each_pair's_order": {"agree": 1, "disagree": 0}}, "all methods": {"on_each_member's_sign": {"agree": 2, "disagree": 0}, "on_each_pair's_order": {"agree": 1, "disagree": 0}}, "HSE06-D3(BJ) against r²SCAN+rVV10": {"on_each_member's_sign": {"agree": 2, "disagree": 0}, "on_each_pair's_order": {"agree": 1, "disagree": 0}, "mean_difference": -0.325, "mean_absolute_difference_as_percent_of_the_mean_size": 11.7, "mean_absolute_difference_in_changes_between_members_as_percent_of_their_mean_size": 6.1}, "rev-vdW-DF2 against r²SCAN+rVV10": {"on_each_member's_sign": {"agree": 2, "disagree": 0}, "on_each_pair's_order": {"agree": 1, "disagree": 0}, "mean_difference": 0.145, "mean_absolute_difference_as_percent_of_the_mean_size": 5.2, "mean_absolute_difference_in_changes_between_members_as_percent_of_their_mean_size": 18.4}, "RPBE against r²SCAN+rVV10": {"on_each_member's_sign": {"agree": 2, "disagree": 0}, "on_each_pair's_order": {"agree": 1, "disagree": 0}, "mean_difference": 1.23, "mean_absolute_difference_as_percent_of_the_mean_size": 44.3, "mean_absolute_difference_in_changes_between_members_as_percent_of_their_mean_size": 38.8}}}]}